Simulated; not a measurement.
{"formula": "LaMnCo2", "space_group": "R-3m", "property": "magnetic ground state among collinear orders", "method": {"name": "r²SCAN", "program": "dft", "known_error": "On metals of V to Ni other than oxides and halides in our tests, it told rightly whether a magnet has a net moment or is an antiferromagnet in 82 of 96, made strong magnets' net moments 14% too large on average, and gave moments to 13 of 22 that have no magnetic order. Its competing phases and elements may have used any of our builds. Put on one zero, their energies agreed within 0.13 meV per atom in nine of ten, but about one magnetic run in fifty ended in another state."}, "notes": ["The moments are spins alone, and a site's is that within a sphere whose radius is about 0.4 of its atom's shortest bond.", "r²SCAN puts the magnetic metals Cr, Fe and Co too low in energy beside many of their compounds, so one that has been made can seem unstable, most of all where that element is among its competing phases.", "Plain r²SCAN's moments in the antiferromagnetic metals that we tested were about right where the measured ones are large, but 1 to 2 μB too high where those are about 2 μB or less. Plain r²SCAN also gives moments, small or large, to many metals that have no magnetic order."], "caution": "Some of these results are doubtful; see the notes after them.", "structure": {"cell": {"a": 4.254, "c": 15.083}, "sites": [["La", "3a", 0, 0, 0], ["Mn", "3b", 0, 0, 0.5], ["Co", "6c", 0, 0, 0.1818]], "relaxed_in": "r²SCAN", "starting_structure": "a calculated one from the Alexandria database"}, "values": {"magnetic_order": "antiferromagnetic", "kind_of_order_is_decided_in_this_method": true, "net_moment_μB_per_formula_unit": 0.0, "site_moments_μB": {"Mn": [3.51, -3.51], "Co": [1.69, -1.69]}, "list_of_orders": [{"order": "the ground state's order (spins opposed in none of the Co–Mn pairs at 2.46 Å, none of the Mn–Mn pairs at 4.24 Å and all of the Co–Mn pairs at 4.81 Å)", "energy_meV_per_magnetic_atom": -11.0}, {"order": "parallel spins", "energy_meV_per_magnetic_atom": 0}, {"order": "Co opposed to Mn (spins opposed in all of the Co–Mn pairs at 2.46 Å, none of the Mn–Mn pairs at 4.24 Å and all of the Co–Mn pairs at 4.81 Å)", "energy_meV_per_magnetic_atom": 43}]}, "ground_state": {"method": "r²SCAN", "program": "dft", "energy_above_hull_meV_per_atom": 219}, "notes_on_the_results": {"notes": ["By their coarse meshes of k-points, the list's energies can be several meV off.", "Spins are parallel out to 4.25 Å, and opposed in all of the Co–Mn pairs at 4.80 Å and in none at 4.92 Å. The spins form alternating (001) layers, 5.0 Å apart.", "This is the lowest state found from ten collinear starts. The list's distances and energies, per Mn or Co atom, are from rougher runs with fewer k-points, on the structure relaxed from parallel spins. With the two compared states relaxed and with the full k-points, this state lies 11.1 meV per Mn or Co atom below parallel spins. The list leaves out further states, from +46 up."]}}